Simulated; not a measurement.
{"formula": "K5AgBi2", "space_group": "R-3m", "property": "refractive index and optical absorption", "method": {"name": "r²SCAN with spin–orbit coupling, by independent particles, with the shift that would give HSE06's gap without the coupling, and without excitons, local fields or phonons", "program": "dft", "known_error": "In our tests it missed 15 measured gaps of compounds of Tl, Pb or Bi by 0.4 eV on average, mostly too low, and eight refractive indices were 4% too high."}, "notes": ["Each transition is smeared by 0.1 eV, which limits how well an onset is placed.", "The remaining notes are on the crystal's structure and ground state.", "The ground state's two gaps alone don't show whether spin–orbit coupling has inverted the bands.", "With spin–orbit coupling a gap in r²SCAN+rVV10 is usually too narrow, unless the bands are inverted, so it needn't be nearer the real one than the gap without."], "caution": "Some of these results are doubtful; see the notes after them.", "structure": {"cell": {"a": 6.005, "c": 29.308}, "sites": [["K", "3a", 0, 0, 0], ["K", "6c", 0, 0, 0.1314], ["K", "6c", 0, 0, 0.2826], ["Ag", "3b", 0, 0, 0.5], ["Bi", "6c", 0, 0, 0.4067]], "relaxed_in": "r²SCAN+rVV10", "starting_structure": "a calculated one from the Alexandria database"}, "values": {"refractive_index_at_long_wavelengths": 2.85, "electronic_permittivity": 8.14, "refractive_index_at_589_nm": 3.21, "refractive_index_at_589_nm_by_polarisation": {"across c": 3.04, "along c": 3.53}, "birefringence_at_long_wavelengths": 0.64, "birefringence_at_589_nm": 0.491, "abbe_number": null, "onset_of_direct_absorption_at_1_per_μm_eV": 0.9, "onset_above_band_gap_eV": 0.52, "onset_of_direct_absorption_at_10_per_μm_eV": 1.58, "direct_absorption_at_589_nm_per_μm": 18, "efficiency_of_an_ideal_solar_cell_0.5_μm_thick_by_direct_absorption_percent": 6.2}, "ground_state": {"method": "r²SCAN+rVV10", "program": "dft", "energy_above_hull_meV_per_atom": 1, "magnetic_order": "none"}, "notes_on_the_results": {"notes": ["Every transition is moved up by 0.05 eV, which without the coupling would make the least direct gap 0.98 eV, as in HSE06. The coupling narrows r²SCAN's least direct gap by 0.38 eV, to 0.55 eV, which the shift makes 0.59 eV. It narrows r²SCAN's band gap by 0.41 eV, and the same change turns the 0.78 eV in HSE06 into 0.37 eV.", "Direct absorption that is under 1 per μm, but can still matter in a thick piece, begins at the least direct gap of 0.59 eV.", "The polarisations' onsets lie close together: their spread, from where one reaches 1 per μm to where all do, is 0.05 eV.", "Up to 8 eV, the mean ε₂, smoothed by 0.1 eV, has a peak of 12 at 2.7 eV.", "Light of 589 nm lies above the direct gap, so the index there is the real part of a complex one, which we haven't tested and which can change fast with the wavelength. The mean index rises by 0.1169 from 656 to 486 nm, for an Abbe number of 18.9, which doesn't count, since the crystal absorbs at or near those wavelengths.", "Sunlight (AM1.5G) offers 67.3 mA/cm² above the band gap of 0.37 eV, of which a film 500 nm thick on a mirror, with no reflection at its front, absorbs 53.2 by direct transitions. With only the radiative loss of a perfect absorber with that gap, a film's efficiency would be 6.2%.", "Without the coupling, by the same functional and shift, absorption would reach 1 per μm at 1.24 eV, which is 0.46 eV above its band gap of 0.78 eV; at 589 nm the absorption would be 26 per μm and the index 3.58; a film's efficiency would be 18.2%.", "The remaining notes are on the crystal's structure and ground state.", "At its size, the gap in r²SCAN+rVV10 is typically 20 to 40% too narrow, by our tests, and can be under half the real one."]}, "run_times": {"this_property": ["r²SCAN single point, 2 runs (8 atoms): 7 s (32 k-points) and 11 s (196 k-points) on 4 vCPUs (AMD EPYC).", "r²SCAN single point with band energies, 2 runs (8 atoms, 108 k-points): 10 s (bands at 13 k-points) and 12 s (bands at 48 k-points) on 4 vCPUs (AMD EPYC).", "HSE06 single point with band energies (8 atoms, 49 k-points, bands at 3 k-points): 21 s on 16 vCPUs (AMD EPYC).", "r²SCAN+SOC single point with band energies (8 atoms, 49 k-points, with a search for the band edges over many further k-points): 19 s on 16 vCPUs (Intel Xeon).", "r²SCAN+SOC ground state and band symmetries (8 atoms, 4×4×4 k-mesh): 26 s on 16 vCPUs (AMD EPYC).", "r²SCAN+SOC single point with independent-particle optics (8 atoms, 108 k-points, 2,916-point k-mesh for the optics, 198 bands): 4.5 min on 16 vCPUs (Intel Xeon).", "r²SCAN single point with independent-particle optics (8 atoms, 108 k-points, 2,916-point k-mesh for the optics, 99 bands): 37 s on 16 vCPUs (Intel Xeon).", "r²SCAN single point with independent-particle optics (8 atoms, 108 k-points, 99 bands, k·p interpolation between the k-points): 41 s on 4 vCPUs (AMD EPYC).", "Together these used 1.7 vCPU-hours."]}}